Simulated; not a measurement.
{"formula": "Cs2IrF6", "space_group": "P-3m1", "property": "magnetocrystalline anisotropy and orbital moments", "method": {"name": "r²SCAN with spin–orbit coupling", "program": "dft", "known_error": "Our tests hardly cover such a crystal, and so don't give its error."}, "notes": ["These values belong to the calculated collinear order, which may well not be the real one, and another order would have others.", "In the calculated order, spins are opposed in all of the Ir–Ir pairs at 4.99 Å and in none at 6.24 Å. The real crystal's pattern can be another.", "With 4d and 5d ions we have set three insulators against measurements, whose sizes are uncertain by a factor of two or three. For SrRu₂O₆ and NaOsO₃ r²SCAN gave the measured easy axis, but a smaller size, by up to about five times, or fifteen with canting left out. For (NH₄)₂ReF₆, with rubidium standing in for its ammonium, it gave about twice the size that a powder's susceptibility suggests, and the other sign.", "The finest k-mesh has 196 points, with a smearing of 0.05 eV.", "The anisotropy is for 0 K, and includes the dipolar energy.", "The remaining notes are on the crystal's structure and ground state.", "With spin–orbit coupling a gap in r²SCAN is usually too narrow, so it needn't be nearer the real one than the gap without.", "The magnetic orders were compared without spin–orbit coupling, which is strong on Ir, and can change which is lowest.", "r²SCAN can choose the wrong magnetic order, or give one to a crystal that really has none."], "caution": "Some of these results are doubtful; see the notes after them.", "structure": {"cell": {"a": 6.237, "c": 4.991}, "sites": [["Cs", "2d", "1/3", "2/3", 0.2925], ["Ir", "1a", 0, 0, 0], ["F", "6i", 0.1504, 0.8496, 0.7835]], "relaxed_in": "r²SCAN", "starting_structure": "a measured one from the Crystallography Open Database"}, "values": {"anisotropy_constant_MJ_per_m3": -12.4, "anisotropy_energy_meV_per_magnetic_atom": -13, "easy_plane_at_right_angles_to": "c", "direction_is_clear_of_the_known_error": null}, "ground_state": {"method": "r²SCAN", "program": "dft", "energy_above_hull_meV_per_atom": 0, "magnetic_order": "antiferromagnetic", "kind_of_order_is_decided_in_this_method": false}, "notes_on_the_results": {"notes": ["These values may be far off, even in sign, since it is an insulator whose Ir has 3 of one spin's d orbitals, and 2 of the other's, over 80% full.", "The anisotropy is from self-consistent runs with spin–orbit coupling, since second variation fails for it. In r²SCAN, without the coupling, the spin moments within atomic spheres are Ir ±0.52, F ±0.04 μB. Without spin–orbit coupling, and on a rough k-mesh, the gap is about 0.6 eV. With the coupling, the narrowest in the self-consistent runs is 0.45 eV.", "The spins come out lying in the plane at right angles to c. Along c they cost 13.00 meV per magnetic atom more, so K = −12.39 MJ/m³.", "No orbital moments are given, since they come from second variation, which fails for this crystal.", "The remaining notes are on the crystal's structure and ground state.", "The magnetic order is undecided, since the lowest states are too close to rank with confidence.", "The gap depends on the order: in r²SCAN and on the same k-points, another state, with a net moment of 1.0 μB per formula unit, has a gap that is 0.06 eV narrower.", "Without a U, the gap in r²SCAN of a compound with moments on an open d shell can be several times too narrow.", "Spin–orbit coupling takes the ground state's largest spin moment from 0.52 to 0.29 μB."]}, "run_times": {"this_property": ["r²SCAN single point with force-theorem magnetic anisotropy, stopped by an error (18 atoms, 75 k-points, spin-polarised): 21 s on 16 vCPUs (AMD EPYC).", "r²SCAN single point (18 atoms, 75 k-points, spin-polarised): 32 s on 4 vCPUs (AMD EPYC).", "pymatgen, Ewald sums of magnetic dipoles: 1 s on 4 vCPUs (AMD EPYC).", "r²SCAN+SOC single point, 4 runs (18 atoms): from 65 s (75 k-points) to 3.8 min (196 k-points) on 16 vCPUs (AMD EPYC), summing to 8.9 min.", "Together these used 2.5 vCPU-hours."]}}